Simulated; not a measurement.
{"formula": "NiPt2Au", "space_group": "P4mm", "property": "optical response and colour of a metal", "method": {"name": "r²SCAN", "program": "dft", "known_error": "In our tests on 21 metals, its reflectance near 633 nm missed the measured one by 4 percentage points in the median, but by 19 to 28 in copper, TiN and AuAl₂, and in an earlier test by 38 in VN."}, "notes": ["The spectrum is that of independent particles, without local fields or spin–orbit coupling. The free electrons' damping isn't calculated, but taken as 0.1 eV. The transitions between bands are smeared by 0.1 eV, and their lifetimes, which would smooth peaks and dips, are left out.", "A reflectance is a flat surface's at normal incidence, and the colour is that of its mirror reflection in daylight. They and ε are means over polarisations. The film is free-standing and has that mean ε, and the sunlight is AM1.5G. The sphere is far smaller than the wavelength, and a value for a range is a mean over photon energy.", "r²SCAN puts the filled d bands of Au too high, so any transitions from them begin too low, in a true metal by some tenths of an eV. These are the figures of the magnetic order that is given, and can change much with that order. The plasma energy and colour can be far off if the moments are false.", "The lowest plasmon is taken as the first energy at which ε₁ rises through zero with an ε₂ under 2, or under 5 if that zero is sharp.", "The remaining notes are on the crystal's structure and ground state.", "r²SCAN can give a metal moments that are too large, or that the real one lacks, and can choose the wrong order."], "caution": "The crystal's structure or ground state is in some doubt; see the notes after the results.", "structure": {"cell": {"a": 2.782, "c": 7.604}, "sites": [["Ni", "1a", 0, 0, 0], ["Pt", "1a", 0, 0, 0.4815], ["Pt", "1b", 0.5, 0.5, 0.218], ["Au", "1b", 0.5, 0.5, 0.7598]], "relaxed_in": "r²SCAN", "starting_structure": "a calculated one from the Alexandria database"}, "values": {"unscreened_plasma_energy_of_free_electrons_eV": 6.33, "least_unscreened_plasma_energy_over_polarisations_eV": 5.64, "polarisation_of_plasmon_and_onset": "across c", "lowest_plasmon_eV": null, "interband_onset_eV": null, "reflectance_percent": {"450 nm": 61, "550 nm": 68, "633 nm": 72, "650 nm": 72}, "permittivity_at_633_nm": {"ε1": -16, "ε2": 19}, "interband_ε2": {"0.5 eV": 105, "0.75 eV": 74, "1 eV": 52, "1.25 eV": 38, "1.5 eV": 27, "2 eV": 18, "3 eV": 11, "5 eV": 5.3}, "plasmonic_quality_−ε1/ε2_at_633_nm": 0.83, "colour_CIELAB": {"L*": 86, "a*": 1, "b*": 6, "C*": 6}, "sunlight_absorbed_by_an_opaque_piece_percent": 27, "daylight_through_a_10_nm_film_percent": 23, "width_of_hyperbolic_range_eV": 0.0, "absorption_of_a_small_sphere_in_water_um2_per_um3": {"400 to 700 nm": 16, "700 to 1350 nm": 2.9}, "mean_interband_ε2_from_800_to_2500_nm": 55}, "ground_state": {"method": "r²SCAN", "program": "dft", "energy_above_hull_meV_per_atom": 83, "magnetic_order": "ferromagnetic", "kind_of_order_is_decided_in_this_method": false}, "notes_on_the_results": {"notes": ["The free electrons' plasma energy is 6.33 eV (6.7 across c and 5.6 along c). The plasmon is given for light polarised across c, where the crystal conducts best. That polarisation's ε₁ first rises through zero at 6.12 eV, but with an ε₂ of 4.7 that is too damped to count as a plasmon. With such a loss a zero counts only if its width is under a fifth of its energy, and this one's width is 5.77 eV. That polarisation has no plasmon up to 24 eV.", "For light polarised across c, the ε₂ of the transitions between bands is already over 1 at 0.3 eV, the lowest energy that is looked at, so no onset is given.", "At 633 nm, depending on the polarisation, it reflects 73% across c and 70% along c, a contrast of 3 points.", "The absorption of a small sphere of it in water has no strong, clear peak between 0.5 and 5 eV, but rises to 89 μm² per μm³ by 5 eV. The sphere's plasmon needs ε₁ near −3.5 and a small ε₂.", "From 7.60 eV to 8 eV, the highest that is looked at, ε₁ is negative for one polarisation and positive for another. But to count as hyperbolic it has to be larger in size than ε₂ in both, and no such range is 0.05 eV wide. Within that stretch it comes nearest at 7.97 eV, where ε is −0.34 + 4.4i across c and 0.36 + 4.6i along c.", "The remaining notes are on the crystal's structure and ground state.", "The magnetic order is undecided, since the lowest states are too close to rank with confidence."]}, "run_times": {"this_property": ["r²SCAN single point with independent-particle optics (4 atoms, 3,456 k-points, 74 bands, k·p interpolation between the k-points, spin-polarised): 7.4 min on 4 vCPUs (Intel Xeon)."]}}